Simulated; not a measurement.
{"formula": "FrLi3Po2", "space_group": "C2/m", "property": "Bader charges", "method": {"name": "r²SCAN+rVV10, with Bader's analysis of the density", "program": "our DFT code", "known_error": "In our tests on over 100 crystals, our DFT code's and VASP's mean charges of an element differed by 0.01 e in the median, and by about 0.3 e at most, in perchlorates, where our DFT code's match a calculation with all the electrons."}, "notes": ["A Bader charge is not an oxidation state: in a salt it's usually smaller, and in an alloy it also counts how the atoms share the space.", "Our own script averages the atoms' charges, and gives any maximum of the density on a bond between two like atoms of a non-metal or metalloid to those atoms.", "The values leave out spin–orbit coupling.", "The remaining notes are on the crystal's structure and ground state.", "Nearly all the compounds of Fr and Po from which the hull is built are copies of like elements' compounds, so a missing competing phase is likelier than usual.", "Without spin–orbit coupling, the gap in r²SCAN+rVV10 of a compound of Pb, Bi or Po can be far wider than the real one, as it is in PbTe and Bi₂Te₃.", "With spin–orbit coupling a gap in r²SCAN+rVV10 is usually too narrow, so it needn't be nearer the real one than the gap without."], "structure": {"cell": {"a": 18.557, "b": 4.822, "c": 9.436, "beta": 112.56}, "sites": [["Fr", "4i", 0.1327, 0, 0.042], ["Li", "4i", 0.0663, 0, 0.4015], ["Li", "4i", 0.309, 0, 0.5331], ["Li", "4i", 0.4084, 0, 0.38], ["Po", "4i", 0.1968, 0, 0.6716], ["Po", "4i", 0.4737, 0, 0.7379]], "relaxed_in": "r²SCAN+rVV10", "starting_structure": "a guess, made by putting other elements into another crystal's structure, with its cell estimated from like compounds, by learned potentials and a fit to DFT's volumes"}, "values": {"mean_charges_e": {"Fr": 0.75, "Li": 0.87, "Po": -1.68}, "mean_basin_volumes_Å3": {"Fr": 47.2, "Li": 4.3, "Po": 67.0}}, "ground_state": {"method": "r²SCAN+rVV10", "program": "our DFT code", "energy_above_hull_meV_per_atom": 10, "magnetic_order": "none"}, "run_times": {"this_property": ["Our DFT code, r²SCAN+rVV10 single point with Bader charges (12 atoms, 108 k-points): 21 s on 16 vCPUs (Intel Xeon)."]}}